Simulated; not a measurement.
{"series": "Ions by the loss of L from Pt(CO)2L (L neutral), in the gas", "what_changes": "the ligand L", "about": "These values are gathered from the members' own records, and the series may have further members that aren't given here. A pair of members is compared in the methods that have both. The methods disagree on it if two put it in opposite orders, each by more than any stated margin, and it's otherwise too close to tell if one is within that margin. Signs are counted likewise. A percentage is null where the mean size is within the margin. Agreement between methods doesn't show that they're right.", "quantities": [{"quantity": "the threshold at 0 K of dissociative ionisation, in eV", "methods_and_checks": ["A threshold is the least energy that an electron has to bring for the parts at rest, with no barrier or resonance calculated, and a negative one means that the step gives out energy. Single points in PySCF, in a triple-zeta basis with diffuse functions (quadruple zeta for CCSD(T)), on ωB97X-D3(BJ) structures, with a shared spin–orbit shift and, unless the value is vertical, zero-point energy. A member may never have been made. Each ion has the lowest form that any start reached. Other isomers weren't searched for, and may lie lower. The check that follows covers only the members that are marked as within it. On 16 measured thresholds of dissociative ionisation (of halomethanes, three hydrides and three carbonyls), ωB97M-V is off by a mean of 0.25 eV (2.1%), which passes the limit of 3% that was set beforehand, as do its trends."], "members": [{"member": "e⁻ + Pt(C2H4)(CO)2 → Pt(CO)2⁺ + C2H4 + 2 e⁻ (L = C2H4, ethylene)", "ωB97M-V": 9.84, "PBE0-D3(BJ)": 10.23, "r²SCAN-D4": 10.56, "B2GP-PLYP-D3(BJ)": 10.32, "CCSD(T)": 10.1}, {"member": "e⁻ + Pt(vtms)(CO)2 → Pt(CO)2⁺ + SiMe3(vinyl) + 2 e⁻ (L = vtms, vinyltrimethylsilane)", "note": "ωB97M-V lies 0.40 eV outside the other functionals' range for this value, so the main value is unsure. In smaller compounds of transition metals where it did so, CCSD(T) usually lay towards the others.", "ωB97M-V": 10.01, "PBE0-D3(BJ)": 10.4, "r²SCAN-D4": 10.73, "B2GP-PLYP-D3(BJ)": 10.57}, {"member": "e⁻ + Pt(C2Me2)(CO)2 → Pt(CO)2⁺ + MeC≡CMe + 2 e⁻ (L = C2Me2, 2-butyne)", "note": "ωB97M-V lies 0.46 eV outside the other functionals' range for this value, so the main value is unsure. In smaller compounds of transition metals where it did so, CCSD(T) usually lay towards the others.", "ωB97M-V": 9.94, "PBE0-D3(BJ)": 10.4, "r²SCAN-D4": 10.76, "B2GP-PLYP-D3(BJ)": 10.48}, {"member": "e⁻ + Pt(CO)3 → Pt(CO)2⁺ + CO + 2 e⁻ (L = CO, carbonyl)", "ωB97M-V": 9.62, "PBE0-D3(BJ)": 10.11, "r²SCAN-D4": 10.53, "B2GP-PLYP-D3(BJ)": 10.16, "CCSD(T)": 9.87}, {"member": "e⁻ + Pt(CO)2(CNMe) → Pt(CO)2⁺ + CNMe + 2 e⁻ (L = CNMe, methyl isocyanide)", "ωB97M-V": 9.84, "PBE0-D3(BJ)": 10.33, "r²SCAN-D4": 10.71, "B2GP-PLYP-D3(BJ)": 10.43, "CCSD(T)": 10.15}, {"member": "e⁻ + Pt(CO)2(PF3) → Pt(CO)2⁺ + PF3 + 2 e⁻ (L = PF3, trifluorophosphine)", "note": "ωB97M-V lies 0.38 eV outside the other functionals' range for this value, so the main value is unsure. In smaller compounds of transition metals where it did so, CCSD(T) usually lay towards the others.", "ωB97M-V": 9.76, "PBE0-D3(BJ)": 10.14, "r²SCAN-D4": 10.51, "B2GP-PLYP-D3(BJ)": 10.26}, {"member": "e⁻ + Pt(CO)2(PH3) → Pt(CO)2⁺ + PH3 + 2 e⁻ (L = PH3, phosphine)", "ωB97M-V": 9.6, "PBE0-D3(BJ)": 10.01, "r²SCAN-D4": 10.34, "B2GP-PLYP-D3(BJ)": 10.16, "CCSD(T)": 9.89}, {"member": "e⁻ + Pt(CO)2(PMe3) → Pt(CO)2⁺ + PMe3 + 2 e⁻ (L = PMe3, trimethylphosphine)", "note": "ωB97M-V lies 0.44 eV outside the other functionals' range for this value, so the main value is unsure. In smaller compounds of transition metals where it did so, CCSD(T) usually lay towards the others.", "ωB97M-V": 10.1, "PBE0-D3(BJ)": 10.55, "r²SCAN-D4": 10.89, "B2GP-PLYP-D3(BJ)": 10.73}, {"member": "e⁻ + Pt(CO)2(NH3) → Pt(CO)2⁺ + NH3 + 2 e⁻ (L = NH3, ammine)", "ωB97M-V": 9.16, "PBE0-D3(BJ)": 9.52, "r²SCAN-D4": 9.89, "B2GP-PLYP-D3(BJ)": 9.67, "CCSD(T)": 9.47}, {"member": "e⁻ + Pt(CO)2(NMe3) → Pt(CO)2⁺ + NMe3 + 2 e⁻ (L = NMe3, trimethylamine)", "note": "ωB97M-V lies 0.34 eV outside the other functionals' range for this value, so the main value is unsure. In smaller compounds of transition metals where it did so, CCSD(T) usually lay towards the others.", "ωB97M-V": 9.32, "PBE0-D3(BJ)": 9.66, "r²SCAN-D4": 10.07, "B2GP-PLYP-D3(BJ)": 9.94}, {"member": "e⁻ + Pt(CO)2(py) → Pt(CO)2⁺ + pyridine + 2 e⁻ (L = py, pyridine)", "note": "ωB97M-V lies 0.39 eV outside the other functionals' range for this value, so the main value is unsure. In smaller compounds of transition metals where it did so, CCSD(T) usually lay towards the others.", "ωB97M-V": 9.27, "PBE0-D3(BJ)": 9.66, "r²SCAN-D4": 10.08, "B2GP-PLYP-D3(BJ)": 9.9}, {"member": "e⁻ + Pt(CO)2(NCMe) → Pt(CO)2⁺ + MeCN + 2 e⁻ (L = NCMe, acetonitrile)", "note": "Pt(CO)2(NCMe) has 1 further Pt–C contact at a bonding distance (2.07 Å).", "ωB97M-V": 9.14, "PBE0-D3(BJ)": 9.55, "r²SCAN-D4": 9.95, "B2GP-PLYP-D3(BJ)": 9.62, "CCSD(T)": 9.41}, {"member": "e⁻ + Pt(CO)2(OH2) → Pt(CO)2⁺ + H2O + 2 e⁻ (L = OH2, aqua)", "ωB97M-V": 8.8, "PBE0-D3(BJ)": 9.14, "r²SCAN-D4": 9.54, "B2GP-PLYP-D3(BJ)": 9.29, "CCSD(T)": 9.12}, {"member": "e⁻ + Pt(CO)2(thf) → Pt(CO)2⁺ + THF + 2 e⁻ (L = thf, tetrahydrofuran)", "note": "ωB97M-V lies 0.33 eV outside the other functionals' range for this value, so the main value is unsure. In smaller compounds of transition metals where it did so, CCSD(T) usually lay towards the others.", "ωB97M-V": 8.99, "PBE0-D3(BJ)": 9.32, "r²SCAN-D4": 9.74, "B2GP-PLYP-D3(BJ)": 9.56}, {"member": "e⁻ + Pt(CO)2(SMe2) → Pt(CO)2⁺ + Me2S + 2 e⁻ (L = SMe2, dimethyl sulfide)", "note": "ωB97M-V lies 0.41 eV outside the other functionals' range for this value, so the main value is unsure. In smaller compounds of transition metals where it did so, CCSD(T) usually lay towards the others.", "ωB97M-V": 9.44, "PBE0-D3(BJ)": 9.85, "r²SCAN-D4": 10.21, "B2GP-PLYP-D3(BJ)": 10.02}], "agreement": {"margin": 0.05, "all methods": {"on_each_member's_sign": {"agree": 15, "disagree": 0}, "on_each_pair's_order": {"agree": 95, "disagree": 1, "too_close_to_tell": 9}}, "PBE0-D3(BJ) against ωB97M-V": {"on_each_member's_sign": {"agree": 15, "disagree": 0}, "on_each_pair's_order": {"agree": 99, "disagree": 0, "too_close_to_tell": 6}, "mean_difference": 0.403, "mean_absolute_difference_as_percent_of_the_mean_size": 4.2, "mean_absolute_difference_in_changes_between_members_as_percent_of_their_mean_size": 12.7}, "r²SCAN-D4 against ωB97M-V": {"on_each_member's_sign": {"agree": 15, "disagree": 0}, "on_each_pair's_order": {"agree": 95, "disagree": 0, "too_close_to_tell": 10}, "mean_difference": 0.779, "mean_absolute_difference_as_percent_of_the_mean_size": 8.2, "mean_absolute_difference_in_changes_between_members_as_percent_of_their_mean_size": 13.2}, "B2GP-PLYP-D3(BJ) against ωB97M-V": {"on_each_member's_sign": {"agree": 15, "disagree": 0}, "on_each_pair's_order": {"agree": 100, "disagree": 0, "too_close_to_tell": 5}, "mean_difference": 0.552, "mean_absolute_difference_as_percent_of_the_mean_size": 5.8, "mean_absolute_difference_in_changes_between_members_as_percent_of_their_mean_size": 13.2}, "CCSD(T) against ωB97M-V": {"on_each_member's_sign": {"agree": 7, "disagree": 0}, "on_each_pair's_order": {"agree": 18, "disagree": 0, "too_close_to_tell": 3}, "mean_difference": 0.287, "mean_absolute_difference_as_percent_of_the_mean_size": 3.0, "mean_absolute_difference_in_changes_between_members_as_percent_of_their_mean_size": 7.0}}}, {"quantity": "the threshold at 0 K of dissociative attachment, with the electron on what remains, in eV", "methods_and_checks": ["A threshold is the least energy that an electron has to bring for the parts at rest, with no barrier or resonance calculated, and a negative one means that the step gives out energy. Single points in PySCF, in a triple-zeta basis with diffuse functions (quadruple zeta for CCSD(T)), on ωB97X-D3(BJ) structures, with a shared spin–orbit shift and, unless the value is vertical, zero-point energy. A member may never have been made. Each ion has the lowest form that any start reached. Other isomers weren't searched for, and may lie lower. Thresholds of attachment aren't checked against measurements."], "members": [{"member": "e⁻ + Pt(C2H4)(CO)2 → Pt(CO)2⁻ + C2H4 (L = C2H4, ethylene)", "ωB97M-V": 0.3, "PBE0-D3(BJ)": 0.16, "r²SCAN-D4": 0.07, "B2GP-PLYP-D3(BJ)": 0.27, "CCSD(T)": 0.16}, {"member": "e⁻ + Pt(vtms)(CO)2 → Pt(CO)2⁻ + SiMe3(vinyl) (L = vtms, vinyltrimethylsilane)", "ωB97M-V": 0.48, "PBE0-D3(BJ)": 0.34, "r²SCAN-D4": 0.24, "B2GP-PLYP-D3(BJ)": 0.52}, {"member": "e⁻ + Pt(C2Me2)(CO)2 → Pt(CO)2⁻ + MeC≡CMe (L = C2Me2, 2-butyne)", "ωB97M-V": 0.41, "PBE0-D3(BJ)": 0.33, "r²SCAN-D4": 0.27, "B2GP-PLYP-D3(BJ)": 0.43}, {"member": "e⁻ + Pt(CO)3 → Pt(CO)2⁻ + CO (L = CO, carbonyl)", "ωB97M-V": 0.09, "PBE0-D3(BJ)": 0.04, "r²SCAN-D4": 0.04, "B2GP-PLYP-D3(BJ)": 0.11, "CCSD(T)": -0.06}, {"member": "e⁻ + Pt(CO)2(CNMe) → Pt(CO)2⁻ + CNMe (L = CNMe, methyl isocyanide)", "ωB97M-V": 0.31, "PBE0-D3(BJ)": 0.26, "r²SCAN-D4": 0.22, "B2GP-PLYP-D3(BJ)": 0.38, "CCSD(T)": 0.21}, {"member": "e⁻ + Pt(CO)2(PF3) → Pt(CO)2⁻ + PF3 (L = PF3, trifluorophosphine)", "ωB97M-V": 0.23, "PBE0-D3(BJ)": 0.07, "r²SCAN-D4": 0.02, "B2GP-PLYP-D3(BJ)": 0.21}, {"member": "e⁻ + Pt(CO)2(PH3) → Pt(CO)2⁻ + PH3 (L = PH3, phosphine)", "ωB97M-V": 0.07, "PBE0-D3(BJ)": -0.06, "r²SCAN-D4": -0.15, "B2GP-PLYP-D3(BJ)": 0.11, "CCSD(T)": -0.04}, {"member": "e⁻ + Pt(CO)2(PMe3) → Pt(CO)2⁻ + PMe3 (L = PMe3, trimethylphosphine)", "ωB97M-V": 0.57, "PBE0-D3(BJ)": 0.48, "r²SCAN-D4": 0.4, "B2GP-PLYP-D3(BJ)": 0.68}, {"member": "e⁻ + Pt(CO)2(NH3) → Pt(CO)2⁻ + NH3 (L = NH3, ammine)", "ωB97M-V": -0.38, "PBE0-D3(BJ)": -0.55, "r²SCAN-D4": -0.6, "B2GP-PLYP-D3(BJ)": -0.38, "CCSD(T)": -0.46}, {"member": "e⁻ + Pt(CO)2(NMe3) → Pt(CO)2⁻ + NMe3 (L = NMe3, trimethylamine)", "ωB97M-V": -0.21, "PBE0-D3(BJ)": -0.41, "r²SCAN-D4": -0.41, "B2GP-PLYP-D3(BJ)": -0.11}, {"member": "e⁻ + Pt(CO)2(py) → Pt(CO)2⁻ + pyridine (L = py, pyridine)", "ωB97M-V": -0.26, "PBE0-D3(BJ)": -0.41, "r²SCAN-D4": -0.41, "B2GP-PLYP-D3(BJ)": -0.15}, {"member": "e⁻ + Pt(CO)2(NCMe) → Pt(CO)2⁻ + MeCN (L = NCMe, acetonitrile)", "note": "Pt(CO)2(NCMe) has 1 further Pt–C contact at a bonding distance (2.07 Å).", "ωB97M-V": -0.4, "PBE0-D3(BJ)": -0.52, "r²SCAN-D4": -0.54, "B2GP-PLYP-D3(BJ)": -0.43, "CCSD(T)": -0.52}, {"member": "e⁻ + Pt(CO)2(OH2) → Pt(CO)2⁻ + H2O (L = OH2, aqua)", "ωB97M-V": -0.73, "PBE0-D3(BJ)": -0.93, "r²SCAN-D4": -0.95, "B2GP-PLYP-D3(BJ)": -0.76, "CCSD(T)": -0.82}, {"member": "e⁻ + Pt(CO)2(thf) → Pt(CO)2⁻ + THF (L = thf, tetrahydrofuran)", "ωB97M-V": -0.54, "PBE0-D3(BJ)": -0.75, "r²SCAN-D4": -0.75, "B2GP-PLYP-D3(BJ)": -0.49}, {"member": "e⁻ + Pt(CO)2(SMe2) → Pt(CO)2⁻ + Me2S (L = SMe2, dimethyl sulfide)", "ωB97M-V": -0.1, "PBE0-D3(BJ)": -0.22, "r²SCAN-D4": -0.28, "B2GP-PLYP-D3(BJ)": -0.03}], "agreement": {"margin": 0.05, "all methods": {"on_each_member's_sign": {"agree": 11, "disagree": 2, "too_close_to_tell": 2}, "on_each_pair's_order": {"agree": 95, "disagree": 1, "too_close_to_tell": 9}}, "PBE0-D3(BJ) against ωB97M-V": {"on_each_member's_sign": {"agree": 13, "disagree": 1, "too_close_to_tell": 1}, "on_each_pair's_order": {"agree": 99, "disagree": 0, "too_close_to_tell": 6}, "mean_difference": -0.134, "mean_absolute_difference_as_percent_of_the_mean_size": 39.6, "mean_absolute_difference_in_changes_between_members_as_percent_of_their_mean_size": 12.6}, "r²SCAN-D4 against ωB97M-V": {"on_each_member's_sign": {"agree": 12, "disagree": 1, "too_close_to_tell": 2}, "on_each_pair's_order": {"agree": 95, "disagree": 0, "too_close_to_tell": 10}, "mean_difference": -0.178, "mean_absolute_difference_as_percent_of_the_mean_size": 52.6, "mean_absolute_difference_in_changes_between_members_as_percent_of_their_mean_size": 13.0}, "B2GP-PLYP-D3(BJ) against ωB97M-V": {"on_each_member's_sign": {"agree": 14, "disagree": 0, "too_close_to_tell": 1}, "on_each_pair's_order": {"agree": 100, "disagree": 0, "too_close_to_tell": 5}, "mean_difference": 0.0347, "mean_absolute_difference_as_percent_of_the_mean_size": 14.6, "mean_absolute_difference_in_changes_between_members_as_percent_of_their_mean_size": 12.6}, "CCSD(T) against ωB97M-V": {"on_each_member's_sign": {"agree": 5, "disagree": 1, "too_close_to_tell": 1}, "on_each_pair's_order": {"agree": 18, "disagree": 0, "too_close_to_tell": 3}, "mean_difference": -0.113, "mean_absolute_difference_as_percent_of_the_mean_size": 34.6, "mean_absolute_difference_in_changes_between_members_as_percent_of_their_mean_size": 6.6}}}, {"quantity": "the threshold at 0 K of dissociative attachment, with the electron on what is lost, in eV", "methods_and_checks": ["A threshold is the least energy that an electron has to bring for the parts at rest, with no barrier or resonance calculated, and a negative one means that the step gives out energy. Single points in PySCF, in a triple-zeta basis with diffuse functions (quadruple zeta for CCSD(T)), on ωB97X-D3(BJ) structures, with a shared spin–orbit shift and, unless the value is vertical, zero-point energy. A member may never have been made. Each ion has the lowest form that any start reached. Other isomers weren't searched for, and may lie lower. Thresholds of attachment aren't checked against measurements."], "members": [{"member": "e⁻ + Pt(CO)2(CNMe) → Pt(CO)2 + CNMe⁻ (as loosely held pieces) (L = CNMe, methyl isocyanide)", "note": "CNMe⁻ has 1 stretched or broken N–C bond (3.40 Å). Without the long bond, its pieces are CN (Hirshfeld charge -0.92) and CH3 (Hirshfeld charge -0.08). So this value isn't comparable with an intact ion's.", "ωB97M-V": 1.37, "PBE0-D3(BJ)": 1.63, "r²SCAN-D4": 1.51, "B2GP-PLYP-D3(BJ)": 1.43, "CCSD(T)": 1.22}, {"member": "e⁻ + Pt(CO)2(PF3) → Pt(CO)2 + PF3⁻ (L = PF3, trifluorophosphine)", "ωB97M-V": 1.42, "PBE0-D3(BJ)": 1.33, "r²SCAN-D4": 1.37, "B2GP-PLYP-D3(BJ)": 1.43}], "agreement": {"margin": 0.05, "all methods": {"on_each_member's_sign": {"agree": 2, "disagree": 0}, "on_each_pair's_order": {"agree": 0, "disagree": 0, "too_close_to_tell": 1}}, "PBE0-D3(BJ) against ωB97M-V": {"on_each_member's_sign": {"agree": 2, "disagree": 0}, "on_each_pair's_order": {"agree": 0, "disagree": 0, "too_close_to_tell": 1}, "mean_difference": 0.085, "mean_absolute_difference_as_percent_of_the_mean_size": 12.5, "mean_absolute_difference_in_changes_between_members_as_percent_of_their_mean_size": null}, "r²SCAN-D4 against ωB97M-V": {"on_each_member's_sign": {"agree": 2, "disagree": 0}, "on_each_pair's_order": {"agree": 0, "disagree": 0, "too_close_to_tell": 1}, "mean_difference": 0.045, "mean_absolute_difference_as_percent_of_the_mean_size": 6.8, "mean_absolute_difference_in_changes_between_members_as_percent_of_their_mean_size": null}, "B2GP-PLYP-D3(BJ) against ωB97M-V": {"on_each_member's_sign": {"agree": 2, "disagree": 0}, "on_each_pair's_order": {"agree": 0, "disagree": 0, "too_close_to_tell": 1}, "mean_difference": 0.035, "mean_absolute_difference_as_percent_of_the_mean_size": 2.5, "mean_absolute_difference_in_changes_between_members_as_percent_of_their_mean_size": null}}}]}